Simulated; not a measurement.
{"formula": "LiErO2", "space_group": "I4_1/amd", "property": "band gap", "method": {"name": "HSE06, without phonons or spin–orbit coupling", "program": "our DFT code"}, "notes": ["Real 4f levels can lie within the gap, and absorb light below it.", "Coordinates of k are in the reciprocal axes of the conventional cell.", "The remaining notes are on the crystal's structure and ground state.", "A real form can lie above another if it is made at high pressure or temperature. DFT can also misrank two forms, as r²SCAN puts rutile above anatase, and hcp Co above bcc.", "Er is calculated as trivalent, with its 4f electrons held in the core, so their moment and levels are left out. Its PAW file is pslibrary's, regenerated with an added f projector that was set by agreement with VASP."], "caution": "The crystal's structure or ground state is in some doubt; see the notes after the results.", "structure": {"origin_choice": 2, "cell": {"a": 4.384, "c": 10.214}, "sites": [["Li", "4a", 0, 0.75, 0.125], ["Er", "4b", 0, 0.25, 0.375], ["O", "8e", 0, 0.25, 0.1525]], "relaxed_in": "r²SCAN", "starting_structure": "a measured one from the Crystallography Open Database"}, "values": {"band_gap_eV": 5.96, "gap_type": "indirect", "valence_top_at": "zone-boundary point k = (0, 0, 1)", "conduction_bottom_at": "Γ", "least_direct_gap_eV": 5.99, "least_direct_gap_at": "Γ"}, "ground_state": {"method": "r²SCAN", "program": "our DFT code", "energy_above_hull_meV_per_atom": 18, "band_gap_eV": 5.03, "magnetic_order_without_4f_moments": "none"}, "notes_on_the_results": {"notes": ["The remaining notes are on the crystal's structure and ground state.", "The crystal lies 18 meV per atom above another structure of this formula, one built by analogy with a form of LiDyO₂, in space group Pnma."], "on_the_method": {"known_error": "In our tests on crystals other than halides to which it gave 4 to 6 eV, HSE06 missed 14 measured band gaps by 0.4 eV on average, nearly always too narrow, and 28 edges of absorption by as much, either way."}}, "run_times": {"this_property": ["Our DFT code, HSE06 single point with band energies (8 atoms, 75 k-points, bands at 5 k-points): 36 s on 16 vCPUs (AMD EPYC)."]}}